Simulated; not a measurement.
{"formula": "BiCuSnSe3", "space_group": "P2_1/m", "property": "electric field gradients and quadrupole couplings", "method": {"name": "r²SCAN+rVV10", "program": "dft", "known_error": "In our tests on 74 crystals, 83 quadrupole couplings of various elements lay typically 10% from the measured ones, and within 25% four times in five, though small ones can be far off."}, "notes": ["The gradients are for atoms at rest. Vzz is the tensor's principal value of largest size. A coupling is the size of eQVzz/h, for the isotope's tabulated quadrupole moment Q (Stone, IAEA, INDC(NDS)-0833, 2021, and for Bi arXiv:2503.19488). A site's number counts its element's sites in the structure's order. The gradients are calculated with harder PAW data than usual, which can change the gradients at elements other than Bi by about a tenth.", "Spin–orbit coupling is left out, which can move the gradients at and beside Bi and Sn. In our tests it moved some heavy elements' by next to nothing, and Bi's in Bi₂Se₃ by over half.", "The remaining notes are on the crystal's structure and ground state.", "The ground state's two gaps alone don't show whether spin–orbit coupling has inverted the bands.", "r²SCAN+rVV10 puts Cu's and Ag's filled d levels too high, so such a compound's gap is typically 0.6 to 1.1 eV too narrow, and can close.", "With spin–orbit coupling a gap in r²SCAN+rVV10 is usually too narrow, unless the bands are inverted, so it needn't be nearer the real one than the gap without."], "caution": "Some of these results are doubtful; see the notes after them.", "structure": {"cell": {"a": 8.346, "b": 4.06, "c": 9.086, "beta": 100.94}, "sites": [["Bi", "2e", 0.1676, 0.25, 0.1506], ["Cu", "2e", 0.57, 0.25, 0.5718], ["Sn", "2e", 0.6737, 0.25, 0.2706], ["Se", "2e", 0.0812, 0.25, 0.8291], ["Se", "2e", 0.2675, 0.25, 0.4839], ["Se", "2e", 0.5828, 0.25, 0.851]], "relaxed_in": "r²SCAN+rVV10", "starting_structure": "a calculated one from the Alexandria database"}, "values": {"sites": {"Bi": {"Vzz_1e21_V_per_m2": 2.68, "asymmetry": 0.96, "Vzz_axis": "towards a neighbouring Se", "isotope": "209Bi", "quadrupole_coupling_size_MHz": 27.4, "highest_NQR_line_MHz": 4.2}, "Cu": {"Vzz_1e21_V_per_m2": 0.9, "asymmetry": 0.68, "isotope": "63Cu", "quadrupole_coupling_size_MHz": 4.77, "highest_NQR_line_MHz": 2.56}, "Sn": {"Vzz_1e21_V_per_m2": 2.94, "asymmetry": 0.07}, "Se1": {"Vzz_1e21_V_per_m2": 4.65, "asymmetry": 0.95}, "Se2": {"Vzz_1e21_V_per_m2": -4.1, "asymmetry": 0.35}, "Se3": {"Vzz_1e21_V_per_m2": -11.5, "asymmetry": 0.1}}}, "ground_state": {"method": "r²SCAN+rVV10", "program": "dft", "energy_above_hull_meV_per_atom": 68, "magnetic_order": "none"}, "notes_on_the_results": {"notes": ["By Löwdin's projections, Bi's p orbital along the axis of Vzz holds 0.77 electrons, and the two across it 0.78 each on average. These counts move charge from anions to cations, so they compare only between sites with like neighbours, and to about 0.03 electron. In our tests an imbalance of under 0.2 electron followed the gradient poorly.", "Where the asymmetry is near 1, Vzz's sign and axis say little."]}, "run_times": {"this_property": ["r²SCAN+rVV10 single point with electric field gradients (12 atoms, 140 k-points, 800 eV cutoff): 42 s on 16 vCPUs (AMD EPYC).", "r²SCAN+rVV10 single point (12 atoms, 140 k-points): 17 s on 16 vCPUs (AMD EPYC).", "Together these used 16 vCPU-minutes."]}}